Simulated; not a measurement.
{"formula": "Cs2Rb5O2Cl3", "space_group": "I4/mmm", "property": "orbital make-up of the electronic states", "method": {"name": "r²SCAN+rVV10, with Löwdin's projections of the states", "program": "our DFT code", "known_error": "In our tests on 61 crystals, our DFT code and VASP agreed within 0.05 eV on a centre and 1 point on a share nine times in ten, but another choice of orbitals often changes a share by 10 to 60% of itself, and typically moves a centre by 0.1 eV, or by 0.3 for an early metal's d and 0.7 for a metal's p."}, "notes": ["Our DFT code projects the states on free atoms' orbitals, made orthogonal by Löwdin's method, and our own script averages over energy, so counts and shares are approximate.", "A shell's centre is the mean energy of the middle 80% of its filled states, over all its element's atoms, and its marks are the means around their 10% and 90% points. Its count includes its share of the bonds, so a formally empty shell has one too.", "What a shell has below the lowest energy that is counted, as in the 2s bands of N, O and F, is left out, so its count can be short.", "Energies are from the valence-band top, and states are counted down to −12 eV, or −17 for Cs 5p and Rb 4p. A shell may have gaps between its marks, so its centre is a mean and needn't be a level. Weight in a distant band can pull a mark far out, and the centre too.", "The shares of the highest filled and the lowest empty state are means over any states that are degenerate with them. Those within 0.3 eV can differ, since a flatter band nearby can outweigh that state.", "The empty d shell of Cs isn't projected on, so the other atoms' shares take in part of that weight.", "These states are calculated without spin–orbit coupling, which would split Cs 5p and Rb 4p."], "caution": "Some of these results are doubtful; see the notes after them.", "values": {"filled_shells": {"Cs 5p": {"electrons_per_atom": 5.9, "centre_eV": -9.49, "lower_mark_eV": -9.7, "upper_mark_eV": -9.2}, "Rb 4p": {"electrons_per_atom": 6.0, "centre_eV": -11.57, "lower_mark_eV": -12.2, "upper_mark_eV": -11.0}, "O 2p": {"electrons_per_atom": 5.5, "centre_eV": -0.57, "lower_mark_eV": -1.0, "upper_mark_eV": -0.1}, "Cl 3p": {"electrons_per_atom": 5.8, "centre_eV": -4.22, "lower_mark_eV": -4.5, "upper_mark_eV": -4.0}}, "shares_within_0.3_eV_of_the_valence_band_top_percent": {"O 2p": 91, "the rest": 9}, "shares_within_0.3_eV_of_the_conduction_band_bottom_percent": {"Cl 3p": 1, "O 2p": 1, "the rest": 98}, "shares_of_the_highest_filled_state_percent": {"O 2p": 93, "the rest": 7}, "shares_of_the_lowest_empty_state_percent": {"the rest": 100}}, "structure": {"cell": {"a": 5.377, "c": 27.59}, "sites": [["Cs", "4e", 0, 0, 0.1956], ["Rb", "2a", 0, 0, 0], ["Rb", "8g", 0, 0.5, 0.094], ["O", "4e", 0, 0, 0.0992], ["Cl", "2b", 0, 0, 0.5], ["Cl", "4e", 0, 0, 0.3276]], "relaxed_in": "r²SCAN+rVV10", "starting_structure": "a calculated one from the Alexandria database"}, "ground_state": {"method": "r²SCAN+rVV10", "program": "our DFT code", "energy_above_hull_meV_per_atom": 36, "magnetic_order": "none"}, "notes_on_the_results": {"notes": ["The highest energy at which Cs 5p holds most of the states is −9.08 eV, and the next band begins 4.45 eV above that. The highest energy at which Rb 4p holds most of the states is −10.83 eV, and the next band begins 1.05 eV above that.", "The rest of the states lies in shells that aren't named, such as most elements' outer s, or in no orbital, as between the atoms. At the conduction-band bottom it is so large that the named shells are a poor description. Most metals' empty p shells aren't projected on, so their neighbours' counts and shares take in part of that weight.", "The remaining notes are on the crystal's structure and ground state.", "At its size, the gap in r²SCAN+rVV10 is typically 20 to 40% too narrow, by our tests, and can be under half the real one."]}, "run_times": {"this_property": ["Our DFT code, r²SCAN+rVV10 single point with density of states (12 atoms, 5×5×5 k-mesh, 11×11×11 k-mesh for the density of states): 46 s on 16 vCPUs (Intel Xeon)."]}}